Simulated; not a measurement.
{"formula": "AuTeI", "space_group": "P2_1/c", "property": "refractive index and optical absorption", "method": {"name": "r²SCAN+rVV10 by independent particles, moved to HSE06's gap, without excitons, local fields, phonons or spin–orbit coupling", "program": "dft", "known_error": "In our tests on 54 crystals with direct gaps over 1.2 eV, it missed the refractive index measured below the gap by 3% on average, while Abbe numbers were about a quarter too high, and absorption near the edge was often only half the measured."}, "notes": ["The onsets share the error of HSE06's gap. In our tests on 150 semiconductors to which it gave 1 to 4 eV, HSE06 missed the measured gap by 0.3 eV on average, and was up to about 1 eV too narrow in ionic ones.", "Coordinates of k are in the reciprocal axes of the conventional cell.", "The remaining notes are on the crystal's structure and ground state.", "With spin–orbit coupling a gap in r²SCAN+rVV10 is usually too narrow, so it needn't be nearer the real one than the gap without."], "caution": "Some of these results are doubtful; see the notes after them.", "structure": {"cell": {"a": 7.282, "b": 7.672, "c": 7.309, "beta": 105.5}, "sites": [["Au", "4e", 0.0312, 0.1372, 0.2663], ["Te", "4e", 0.1764, 0.634, 0.9862], ["I", "4e", 0.3214, 0.0899, 0.1063]], "relaxed_in": "r²SCAN+rVV10", "starting_structure": "a measured one from the Crystallography Open Database"}, "values": {"refractive_index_at_long_wavelengths": 3.48, "electronic_permittivity": 12.1, "refractive_index_at_589_nm": 4.55, "refractive_index_at_589_nm_by_polarisation": {"at 32° from c": 4.18, "along b": 4.47, "at 16° from a": 4.98}, "birefringence_at_long_wavelengths": 0.842, "birefringence_at_589_nm": 0.803, "abbe_number": null, "onset_of_direct_absorption_at_1_per_μm_eV": 1.46, "onset_above_band_gap_eV": 0.07, "onset_of_direct_absorption_at_10_per_μm_eV": 1.65, "direct_absorption_at_589_nm_per_μm": 36, "efficiency_of_an_ideal_solar_cell_0.5_μm_thick_by_direct_absorption_percent": 30.4}, "ground_state": {"method": "r²SCAN+rVV10", "program": "dft", "energy_above_hull_meV_per_atom": 0, "magnetic_order": "none"}, "notes_on_the_results": {"notes": ["Every transition is moved up by 0.33 eV, which makes the least direct gap 1.45 eV, as in HSE06. The band gap in HSE06 is 1.39 eV, and without phonons nothing is absorbed between the two.", "The transition across r²SCAN+rVV10's least direct gap, at a point near k = (0.03, 0.39, 0.08), is weak: its Kane energy 2|p|²/m is 0.44 eV, as a mean over polarisations. The first transition at that point whose mean Kane energy is 1 eV or more lies 0.56 eV higher.", "Some polarisation reaches 1 per μm at 1.45 eV, and at 1.57 eV all of them do, a spread of 0.12 eV. The first polarisation lies along b and the last at 35° from a, 90° apart.", "Up to 8 eV, the mean ε₂, smoothed, has peaks of 23 at 2.4 eV and 7.9 at 4.8 eV.", "Light of 589 nm lies above the direct gap, so the index there is the real part of a complex one, which we haven't tested and which can change fast with the wavelength. The mean index doesn't rise from 656 nm to 486, where it is 4.54 and 3.27, so it has no Abbe number.", "Sunlight (AM1.5G) offers 33.1 mA/cm² above the band gap of 1.39 eV, of which a film 500 nm thick on a mirror, with no reflection at its front, absorbs 30.2 by direct transitions. With only the radiative loss of a perfect absorber with that gap, a film's efficiency would be 30.4%.", "Local fields would lower the index and the absorption most for light polarised perpendicular to its layers. In our tests on four layered semiconductors, that index less the one within the layers was 0.2 to 0.6 too high, so a large birefringence may be half the real one, and a small one many times too small or of the wrong sign. If p, d or f levels of Au, Te and I form a band edge, spin–orbit coupling mixes them, which can brighten a weak or forbidden transition, though not one that parity forbids, and can shrink the spread between polarisations.", "Spin–orbit coupling, which is left out, narrows the least direct gap by 0.15 eV, and may move the onsets by as much.", "The remaining notes are on the crystal's structure and ground state.", "In our tests on compounds of Rh, Ir, Pd, Pt or Au with oxygen or a halogen, so narrow a gap in r²SCAN+rVV10 was typically 45 to 65% narrower than HSE06's, which may itself be too wide."]}, "run_times": {"this_property": ["HSE06 single point with band energies (12 atoms, 40 k-points, bands at 10 k-points): 26 s on 32 vCPUs (AMD EPYC).", "r²SCAN+rVV10 single point with independent-particle optics, 2 runs (12 atoms, 40 k-points): 1.9 min (1 k-point for the optics, 20 empty bands) and 19 min (68 empty bands) on 4 vCPUs (Intel Xeon).", "Together these used 98 vCPU-minutes."]}}